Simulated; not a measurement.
{"formula": "CdSe", "space_group": "P6_3mc", "property": "Seebeck coefficient against doping and temperature", "of": {"carriers": "electrons"}, "method": {"name": "Boltzmann equation at a constant relaxation time, on HSE06's bands with spin–orbit coupling, as our own script fitted them to its levels and r²SCAN's", "program": "The DFT code and BoltzTraP2 26.3.1", "known_error": "In our only tests with gaps over 1 eV in r²SCAN, on three oxides and TiCoSb, whose gaps reach 2.2 eV, it fell short of all 14 measured coefficients, typically by a third."}, "notes": ["BoltzTraP2 interpolated the bands from 77 k-points that symmetry leaves distinct, and misses further points near the edges by about 1 meV.", "Each mass is that of one parabolic band with as many electrons and the same conductivity or Seebeck coefficient.", "The values without an axis are for grains of all orientations side by side.", "While one sign of carrier conducts, the coefficient depends on how the relaxation time changes with energy, and not on its length. The second set of values has scattering in proportion to the density of states, which in doped crystals missed measurements by more, nearly always falling short, and sometimes had the wrong sign.", "The highest power factor is sought among the dopings of 10¹⁷ to 10²¹ per cm³ that give the coefficient the carriers' own sign, and leave the Fermi level within 0.5 eV of the gap.", "Doping only moves the Fermi level in the static crystal's bands, which is crude at 10²¹ per cm³. Phonon drag and polarons are left out, and whether the crystal can be so doped or so heated isn't calculated."], "caution": "Some of these results are doubtful; see the notes after them.", "values": {"net_doping_per_cm3": [1e+18, 1e+19, 1e+20, 1e+21], "seebeck_coefficient_microvolt_per_K": {"300 K": [-221, -75, null, null], "600 K": [-310, -136, null, null], "900 K": [-366, -182, -61, null]}, "seebeck_coefficient_with_scattering_by_density_of_states_microvolt_per_K": {"300 K": [-172, -43, null, null], "600 K": [-255, -88, null, null], "900 K": [-306, -126, -18, null]}, "seebeck_coefficient_by_axis_microvolt_per_K": {"a": {"300 K": [-221, -75, null, null], "600 K": [-310, -135, null, null], "900 K": [-366, -182, -61, null]}, "c": {"300 K": [-221, -75, null, null], "600 K": [-310, -136, null, null], "900 K": [-366, -182, -62, null]}}, "conductivity_over_relaxation_time_1e18_per_ohm_m_s": {"300 K": [0.23, 2.1, null, null], "600 K": [0.21, 2.0, null, null], "900 K": [0.2, 1.9, 14, null]}, "conductivity_over_relaxation_time_by_axis_1e18_per_ohm_m_s": {"a": {"300 K": [0.22, 2.0, null, null], "600 K": [0.21, 1.9, null, null], "900 K": [0.19, 1.8, 14, null]}, "c": {"300 K": [0.24, 2.2, null, null], "600 K": [0.23, 2.1, null, null], "900 K": [0.21, 2.0, 15, null]}}, "undoped_seebeck_coefficient_microvolt_per_K": {"900 K": -628}, "undoped_seebeck_coefficient_with_scattering_by_density_of_states_microvolt_per_K": {"900 K": -807}, "undoped_seebeck_coefficient_by_axis_microvolt_per_K": {"a": {"900 K": -618}, "c": {"900 K": -647}}, "undoped_conductivity_over_relaxation_time_1e18_per_ohm_m_s": {"900 K": 0.0006}, "undoped_conductivity_over_relaxation_time_by_axis_1e18_per_ohm_m_s": {"a": {"900 K": 0.00058}, "c": {"900 K": 0.00062}}, "undoped_carriers_of_each_sign_per_cm3": {"900 K": 2600000000000000.0}, "fermi_level_above_the_conduction_band_bottom_eV": {"300 K": [0.01, 0.13, null, null], "600 K": [-0.05, 0.11, null, null], "900 K": [-0.13, 0.08, 0.5, null]}, "conductivity_mass_in_electron_masses": {"300 K": [0.12, 0.13, null, null], "600 K": [0.13, 0.14, null, null], "900 K": [0.14, 0.15, 0.2, null]}, "seebeck_mass_in_electron_masses": {"300 K": [0.11, 0.12, null, null], "600 K": [0.12, 0.12, null, null], "900 K": [0.12, 0.13, 0.15, null]}, "highest_power_factor_over_relaxation_time_1e10_W_per_m_K2_s": {"300 K": 1.3, "600 K": 3.7, "900 K": 6.6}, "doping_at_that_power_factor_per_cm3": {"300 K": 3e+18, "600 K": 1e+19, "900 K": 2e+19}, "seebeck_coefficient_at_that_power_factor_microvolt_per_K": {"300 K": -132, "600 K": -136, "900 K": -136}, "gap_of_these_bands_eV": 1.45}, "structure": {"cell": {"a": 4.317, "c": 7.041}, "sites": [["Cd", "2b", "1/3", "2/3", 0], ["Se", "2b", "1/3", "2/3", 0.3759]], "relaxed_in": "r²SCAN+rVV10", "starting_structure": "a measured one from the Crystallography Open Database"}, "ground_state": {"method": "r²SCAN+rVV10", "program": "dft", "energy_above_hull_meV_per_atom": 0, "magnetic_order": "none"}, "notes_on_the_results": {"notes": ["The bands are r²SCAN's, corrected by a fit to HSE06's own levels at 40 k-points. Near the edges the fit misses a point that is left out of it by about 1 meV, on average.", "The bands have a gap of 1.45 eV, against a gap of 1.03 eV in r²SCAN with spin–orbit coupling.", "Within 0.3 eV of their bottom, the conduction bands have minima at Γ (one valley).", "The undoped values hang on the gap, and the coefficient above all on the assumption that electrons and holes have the same relaxation time. At 900 K they hold only for a perfect crystal, since a real one's defects can outnumber so few carriers. At 900 K the coefficient can be tens of μV/K off, since the sums count no state over 18 kT from the Fermi level. At 300 and 600 K the gap is too wide for the sums to give them.", "A null Seebeck coefficient at one doping is where the Fermi level would lie over 0.5 eV beyond the gap, which wasn't calculated.", "The remaining notes are on the crystal's structure and ground state.", "At its size, the gap in r²SCAN+rVV10 is typically 20 to 40% too narrow, by our tests, and can be under half the real one."]}, "run_times": {"this_property": ["r²SCAN single point, 2 runs (4 atoms): 3 s (108 k-points) and 7 s (486 k-points) on 4 vCPUs (Intel Xeon).", "r²SCAN single point with band energies, 2 runs (4 atoms, 108 k-points): 3 s (bands at 3 k-points) and 8 s (bands at 64 k-points) on 4 vCPUs (Intel Xeon).", "r²SCAN+SOC single point with band energies, 5 runs (4 atoms, 108 k-points): from 19 s (bands at 3 k-points) to 62 s (bands at 36 k-points) on 4 vCPUs, summing to 3.4 min.", "Gaussian-process model of a hybrid's correction to the bands, 3 runs: 2 s each on 4 vCPUs (AMD EPYC), summing to 6 s.", "HSE06+SOC single point with band energies, 2 runs (4 atoms, 75 k-points, light settings): 1.8 min (bands at 12 k-points) and 2.5 min (bands at 18 k-points) on 16 vCPUs (AMD EPYC).", "BoltzTraP2, band interpolation and Boltzmann transport (4 atoms, 12 bands, 77 irreducible k-points): 10 s on 4 vCPUs (AMD EPYC).", "BoltzTraP2, band interpolation and search for valleys (4 atoms, 12 bands, 77 irreducible k-points): 5 s on 4 vCPUs (AMD EPYC).", "Together these used 84 vCPU-minutes."]}}